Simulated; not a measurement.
{"formula": "CrNbO4", "space_group": "Pbcn", "property": "band gap", "method": {"name": "HSE06, without phonons or spin–orbit coupling", "program": "dft", "known_error": "In our tests on 44 magnetic insulators of 3d metals, HSE06 missed the measured gap, mostly an edge of absorption, by 0.7 eV on average, and was usually too wide."}, "notes": ["The least direct gap is taken within one spin.", "HSE06's band edges were sought on its k-mesh, at points where the ground state's bands lie at or near their edges, and where its own levels pointed to a narrower gap. So a place that symmetry doesn't fix is usually taken from those bands, and is only rough.", "Excitations within a partly filled d shell can absorb light far below this gap.", "Coordinates of k are in the reciprocal axes of the conventional cell.", "The remaining notes are on the crystal's structure and ground state.", "r²SCAN+U can choose the wrong magnetic order, or give one to a crystal that really has none."], "structure": {"cell": {"a": 4.659, "b": 5.579, "c": 9.946}, "sites": [["Cr", "4a", 0, 0, 0], ["Nb", "4c", 0, 0.3449, 0.25], ["O", "8d", 0.2172, 0.2689, 0.0867], ["O", "8d", 0.2232, 0.0394, 0.3338]], "relaxed_in": "r²SCAN+U (U = 1 eV on Cr)", "starting_structure": "a calculated one from the Alexandria database"}, "values": {"band_gap_eV": 3.52, "gap_type": "indirect", "valence_top_at": "Γ", "conduction_bottom_at": "near k = (0.36, 0.42, 0.25)", "least_direct_gap_eV": 3.64, "least_direct_gap_at": "Γ", "sizes_of_the_largest_moments_within_atomic_spheres_μB": {"Cr": 2.46}}, "measured": ["Measured on CrNbO4 (alloy, P42/mnm): band gap 2.39 eV (UV-vis diffuse reflectance)."], "ground_state": {"method": "r²SCAN+U", "program": "dft", "energy_above_hull_meV_per_atom": 0, "band_gap_eV": 2.16, "magnetic_order": "ferromagnetic"}, "notes_on_the_results": {"notes": ["Both edges belong to the majority spin."]}, "run_times": {"this_property": ["HSE06 single point with band energies (24 atoms, 32 k-points, bands at 4 k-points, spin-polarised): 2.3 min on 16 vCPUs (Intel Xeon)."]}}